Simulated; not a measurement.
{"formula": "Ca2Pd4AuSb3", "space_group": "P-4m2", "property": "plasma frequency and Fermi velocity", "method": {"name": "r²SCAN", "program": "The DFT code and BoltzTraP2 26.3.1", "known_error": "In our tests on 28 metals, its plasma frequencies missed the measured ones by 13% in the median and were mostly too high, most of all in the magnets Fe and FeSn, at 1.7 and 2.6 times the measured."}, "notes": ["BoltzTraP2 interpolated the bands from 1536 irreducible k-points. The sums over the Fermi surface are at 300 K, without spin–orbit coupling. The plasma frequency is Drude's, unscreened. All electrons are taken to have one mean free path λ, which isn't calculated. Correlations that make electrons heavier are left out."], "values": {"plasma_frequency_eV": 4.38, "rms_fermi_velocity_1e5_m_per_s": 5.69, "resistivity_times_mean_free_path_1e-16_ohm_m2": 15.3, "lowest_plasma_frequency_eV": 3.33, "highest_plasma_frequency_eV": 4.82, "resistivity_times_mean_free_path_along_best_axis_1e-16_ohm_m2": 13.0, "resistivity_times_mean_free_path_along_worst_axis_1e-16_ohm_m2": 23.3}, "structure": {"cell": {"a": 4.443, "c": 11.04}, "sites": [["Ca", "2g", 0, 0.5, 0.2538], ["Pd", "1a", 0, 0, 0], ["Pd", "1b", 0.5, 0.5, 0], ["Pd", "2g", 0, 0.5, 0.6378], ["Au", "1c", 0.5, 0.5, 0.5], ["Sb", "1d", 0, 0, 0.5], ["Sb", "2g", 0, 0.5, 0.868]], "relaxed_in": "r²SCAN", "starting_structure": "a calculated one from the Alexandria database"}, "ground_state": {"method": "r²SCAN", "program": "dft", "energy_above_hull_meV_per_atom": 49, "magnetic_order": "none"}, "notes_on_the_results": {"notes": ["The plasma frequency is 4.82 eV in the ab plane and 3.33 along c, with a root mean square of 4.38. On their own k-mesh, these sums have 0.49 states per eV and atom at the Fermi level.", "The resistivity times λ is 13.0 × 10⁻¹⁶ Ω m² in the ab plane and 23.3 along c, with a harmonic mean of 15.3."]}, "run_times": {"this_property": ["r²SCAN single point with band energies (10 atoms, 196 k-points, bands at 50 k-points): 58 s on 4 vCPUs (Intel Xeon).", "r²SCAN single point with band energies, 9 runs (10 atoms, 196 k-points): from 18 s to 88 s (both of those: bands at 320 k-points) on 16 vCPUs, summing to 6.5 min.", "BoltzTraP2, band interpolation and Boltzmann transport, 5 runs (10 atoms): from 3 s (6 bands, 50 irreducible k-points) to 18 s (7 bands, 1,536 irreducible k-points) on 4 vCPUs (AMD EPYC), summing to 37 s.", "Together these used 1.8 vCPU-hours."]}}